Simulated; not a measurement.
{"formula": "BaSrTi2N4", "space_group": "P4mm", "property": "phonon spectrum", "method": {"name": "harmonic phonons by finite displacements in r²SCAN", "program": "The DFT code for the forces and phonopy 4.13 for the interpolation, with our own scripts for the force constants and sums", "known_error": "In our tests of r²SCAN on insulators without moments, the highest optical frequency at Γ, without any longitudinal shift, was typically 1.3% from the measured one (91 crystals) and the entropy at 298 K 1.2% (62), with nine in ten within about 6 and 4%, but one soft polar mode was 30% too low."}, "notes": ["The force constants are from frozen waves at 12 distinct wavevectors, on a superlattice that is at least 15 Å across.", "The LO–TO splitting is from Born charges and ε∞ found by perturbation theory with r²SCAN.", "The optical frequencies at Γ are without the shift of the longitudinal modes.", "The sums over the modes are given whether or not the crystal survives to each temperature, and leave out anharmonicity and thermal expansion.", "An instability between the calculated wavevectors could be missed, as could a weak one to a uniform strain.", "The Debye temperature is that of a Debye spectrum with the same mean frequency, and can lie far from the usual one, which rests on the sound waves.", "The dispersion's lines are in the reciprocal axes of the conventional cell, and run from Γ up to the wave that doubles the primitive cell. A point with * is interpolated, which is least sure for the lowest branches, and can make a real mode imaginary. At ζ = 0 the longitudinal modes have their shift for that direction.", "The remaining notes are on the crystal's structure and ground state.", "The gap in r²SCAN is typically 20 to 30% too narrow, by our tests."], "values": {"has_imaginary_modes": false, "highest_frequency_cm-1": 836, "optical_frequencies_at_gamma_cm-1": [95, 95, 124, 124, 128, 140, 232, 232, 298, 298, 306, 315, 357, 357, 391, 391, 534, 615, 615, 698, 808], "highest_longitudinal_frequency_at_gamma_cm-1": 836, "frequencies_at_zone_boundary_cm-1": {"Z": [54, 54, 69, 69, 99, 113, 129, 129, 172, 229, 229, 304, 304, 317, 319, 355, 355, 391, 391, 530, 616, 616, 809, 834], "M": [83, 83, 97, 106, 138, 138, 185, 185, 225, 225, 289, 294, 294, 315, 383, 383, 426, 459, 466, 466, 664, 669, 760, 773], "R": [88, 89, 90, 91, 136, 144, 172, 194, 211, 242, 316, 330, 335, 364, 375, 381, 440, 464, 520, 533, 610, 631, 745, 762], "X": [90, 92, 92, 95, 139, 144, 182, 199, 212, 242, 302, 323, 334, 361, 375, 381, 447, 472, 520, 533, 617, 645, 737, 747], "A": [105, 105, 106, 109, 133, 133, 193, 193, 224, 224, 278, 278, 282, 301, 390, 390, 426, 459, 465, 465, 661, 664, 764, 780]}, "dispersion_cm-1": {"(ζ, 0, 0)": {"ζ = 0": [0, 0, 0, 95, 95, 124, 128, 140, 148, 232, 232, 298, 299, 306, 315, 357, 357, 391, 534, 613, 615, 662, 698, 808], "ζ = 1/8*": [33, 48, 61, 96, 97, 123, 137, 138, 171, 236, 248, 299, 306, 315, 327, 359, 367, 406, 521, 609, 620, 661, 700, 801], "ζ = 1/4": [64, 73, 96, 96, 111, 120, 149, 167, 205, 242, 278, 296, 321, 328, 364, 367, 391, 443, 496, 590, 626, 657, 708, 784], "ζ = 3/8*": [82, 85, 95, 101, 131, 134, 163, 198, 214, 244, 294, 312, 331, 348, 372, 387, 424, 480, 486, 561, 622, 649, 723, 763], "ζ = 1/2": [90, 92, 92, 95, 139, 144, 182, 199, 212, 242, 302, 323, 334, 361, 375, 381, 447, 472, 520, 533, 617, 645, 737, 747]}, "(ζ, ζ, 0)": {"ζ = 0": [0, 0, 0, 95, 95, 124, 128, 140, 148, 232, 232, 298, 299, 306, 315, 357, 357, 391, 534, 613, 615, 662, 698, 808], "ζ = 1/8*": [30, 46, 88, 98, 105, 123, 140, 141, 191, 246, 250, 301, 304, 310, 339, 370, 373, 404, 510, 594, 632, 670, 703, 796], "ζ = 1/4": [59, 77, 102, 112, 122, 134, 152, 163, 251, 253, 268, 273, 306, 330, 358, 408, 410, 441, 470, 540, 647, 674, 727, 777], "ζ = 3/8*": [78, 92, 102, 106, 134, 137, 178, 182, 229, 234, 289, 294, 303, 328, 362, 418, 442, 447, 452, 483, 658, 670, 753, 771], "ζ = 1/2": [83, 83, 97, 106, 138, 138, 185, 185, 225, 225, 289, 294, 294, 315, 383, 383, 426, 459, 466, 466, 664, 669, 760, 773]}, "(0, 0, ζ)": {"ζ = 0": [0, 0, 0, 95, 95, 124, 124, 137, 196, 232, 232, 298, 298, 306, 315, 357, 357, 391, 391, 537, 615, 615, 805, 836], "ζ = 1/8*": [16, 16, 28, 93, 93, 125, 125, 136, 193, 232, 232, 299, 299, 308, 316, 356, 356, 391, 391, 536, 615, 615, 805, 836], "ζ = 1/4*": [31, 31, 56, 85, 85, 127, 127, 133, 184, 231, 231, 301, 301, 313, 316, 356, 356, 391, 391, 533, 615, 615, 807, 835], "ζ = 3/8*": [45, 45, 76, 76, 82, 124, 128, 128, 175, 229, 229, 304, 304, 317, 317, 355, 355, 391, 391, 531, 615, 615, 809, 834], "ζ = 1/2": [54, 54, 69, 69, 99, 113, 129, 129, 172, 229, 229, 304, 304, 317, 319, 355, 355, 391, 391, 530, 616, 616, 809, 834]}}, "density_of_states": {"bin_width_cm-1": 50, "percent_of_modes": [1, 13, 13, 7, 8, 7, 10, 9, 7, 6, 3, 2, 4, 4, 2, 6, 0]}, "mean_frequency_cm-1": 336, "mean_frequency_by_element_cm-1": {"Ba": 108, "Sr": 115, "Ti": 334, "N": 450}, "debye_temperature_of_the_mean_frequency_K": 645, "widest_gap_cm-1": 23, "branch_groups": [{"branches": 22, "range_cm-1": [0, 675], "kinetic_energy_percent": {"N": 47, "Ti": 26, "Ba": 14, "Sr": 14}}, {"branches": 2, "range_cm-1": [698, 836], "kinetic_energy_percent": {"N": 86, "Ti": 14}}], "zero_point_energy_meV_per_atom": 62.5, "vibrational_free_energy_meV_per_atom": {"50 K": 62, "100 K": 60, "200 K": 49, "298 K": 31, "600 K": -63, "1000 K": -243}, "vibrational_entropy_J_per_K_mol_atoms": {"50 K": 1.7, "100 K": 6.1, "200 K": 14.6, "298 K": 21.7, "600 K": 36.9, "1000 K": 49.1}, "isochoric_heat_capacity_J_per_K_mol_atoms": {"50 K": 3.8, "100 K": 9.0, "200 K": 15.9, "298 K": 19.5, "600 K": 23.2, "1000 K": 24.3}, "isochoric_specific_heat_at_298_K_J_per_g_K": 0.414, "mean_on_site_force_constant_N_per_m": {"Ba": 110, "Sr": 80, "Ti": 386, "N": 197}, "rms_displacement_along_one_axis_at_298_K_Å": {"Ba": 0.081, "Sr": 0.092, "Ti": 0.062, "N": 0.085}, "rms_displacement_along_one_axis_at_0_K_Å": {"Ba": 0.036, "Sr": 0.043, "Ti": 0.037, "N": 0.059}, "rms_displacement_by_axis_at_298_K_Å": {"Ba": {"c": 0.081, "perpendicular to c": 0.08}, "Sr": {"c": 0.094, "perpendicular to c": 0.09}, "Ti": {"c": 0.063, "perpendicular to c": 0.061}, "N": {"c": 0.091, "perpendicular to c": 0.081}}}, "structure": {"cell": {"a": 3.935, "c": 7.887}, "sites": [["Ba", "1a", 0, 0, 0], ["Sr", "1b", 0.5, 0.5, 0.3329], ["Ti", "1a", 0, 0, 0.5777], ["Ti", "1b", 0.5, 0.5, 0.743], ["N", "1a", 0, 0, 0.3464], ["N", "1b", 0.5, 0.5, 0.973], ["N", "2c", 0.5, 0, 0.6579]], "relaxed_in": "r²SCAN", "starting_structure": "a calculated one from the Open Quantum Materials Database"}, "ground_state": {"method": "r²SCAN", "program": "dft", "energy_above_hull_meV_per_atom": 14, "magnetic_order": "none"}, "notes_on_the_results": {"notes": ["The zone's boundary is listed only where a wave doubles the cell. The softest mode there has 60% of its kinetic energy on Ba, 25% on Ti and 15% on N, and moves the atoms mostly perpendicular to c. Ba moves furthest."]}, "run_times": {"this_property": ["r²SCAN single point, 15 runs (8 atoms, 256 k-points): 12 to 34 s each on 4 vCPUs (AMD EPYC), summing to 6.6 min.", "r²SCAN single point, 75 runs: from 8 s (16 atoms, 128 k-points) to 33 s (32 atoms, 64 k-points) on 16 vCPUs (AMD EPYC), summing to 27 min.", "r²SCAN DFPT permittivity and Born charges with their ground state (8 atoms, 192 k-points, further k-points of its own for the field's response): 20 s on 16 vCPUs (AMD EPYC).", "phonopy, phonon spectrum and thermal properties from given force constants (8 atoms): 3 s on 4 vCPUs (AMD EPYC).", "phonopy, phonon density of states from given force constants (8 atoms): 2 s on 4 vCPUs (AMD EPYC).", "phonopy, phonon dispersion from given force constants (8 atoms): 2 s on 4 vCPUs (AMD EPYC).", "Together these used 7.6 vCPU-hours."]}}